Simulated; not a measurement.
{"material": "P6₃/mmc Ti₂AlC(0001) on P6/mmm YB₂(10-11)", "family": "joints between two conductors", "design": {"substrate": "YB2", "film": "Ti2AlC", "fit": 1}, "method": "One abrupt interface between two stoichiometric slabs in vacuum, at 0 K, with the film strained to the substrate. Indices are on the axes of each space group's standard setting. Each crystal was relaxed beforehand in r²SCAN+rVV10 in VASP. The learned potential PET-MAD ranked its faces and endings, and with D3 chose the arrangement, and but for magnetic metals and some other magnets set the film's thinning and inner displacements and each slab's far face, which DFT holds as they are. r²SCAN+rVV10 in our DFT code (PAW, 480 eV, dipole correction) relaxed up to 6 Å on each side of the interface, and the same atoms of each slab alone, for up to three pairs of endings. The values are those of the pair with the highest work of separation less the cost of its two cuts, which is the potential's less what the bare slabs gain in DFT.", "check_against_measurements": {"summary": "The works were compared with published values for 30 pairs. The 6 pairs of solid elements, whose values rest on estimated surface energies, were 0.27 J/m² off (root mean square), but the 24 of a metal on a carbide, nitride or boride, mostly measured as liquid drops and then raised by 28% (the median by which the solid metals' calculated surface energies exceed their liquids' measured surface tensions), were 1.3 J/m² too high on average, and their differences hardly beat predicting none (1.15 against 1.26 J/m²). The work functions of 41 faces, nearly all of elements, were 0.31 eV off, and 0.11 eV too low on average. Works between other compounds, and the distance, are unchecked. About a fifth of the library was added after this comparison: most of its magnets, ordered alloys and semimetals, every crystal of over 24 atoms, and those with Pr, Nd or a noble gas.", "properties": {"work of separation": {"bar": "missed, with an error in a change of 1.18 J/m², against a bar of 0.45 and 1.44 for predicting no change", "least_change_taken_as_resolved": "1.45 J/m²"}, "contact potential": {"bar": "missed, with an error in a change of 0.41 eV, against a bar of 0.30 and 0.82 for predicting no change", "least_change_taken_as_resolved": "0.45 eV"}}}, "warnings": ["Nothing tests how far the two crystals would react in time, or whether this interface could be grown. Other faces, endings or oxygen contents can give very different values."], "caution": "Some of these results are doubtful; see the notes after them.", "substrate": {"formula": "YB2", "space_group": "P6/mmm", "lattice_lengths_A": [3.296, 3.296, 3.86], "face": "(10-11)", "cells_in_the_ending": 1, "outer_planes_before_relaxing": "B, Y at 0.4 Å, B at 0.8 Å, B at 2.3 Å", "on_the_relaxed_bare_face": "each element's outermost atom lies at a depth of 0.0 Å for Y and 0.0 Å for B", "bare_work_function_eV": 3.31}, "film": {"formula": "Ti2AlC", "space_group": "P6_3/mmc", "lattice_lengths_A": [3.052, 3.052, 13.682], "face": "(0001)", "cells_in_the_ending": 1, "outer_planes_before_relaxing": "Ti, C at 1.1 Å, Ti at 2.3 Å", "on_the_relaxed_bare_face": "each element's outermost atom lies at a depth of 0.0 Å for Ti, 1.0 Å for C and 4.4 Å for Al", "note": "The lattice lengths are the unstrained crystal's, and the bare levels the strained film's.", "bare_work_function_eV": 4.54}, "fit": "9 cells of Ti₂AlC(0001) on 5 of YB₂(10-11), with [2-1-10] along [4-51-3], in 79.1 Å² and 162 atoms; the film is strained by +4.9% and +3.9% in the plane and −2.2% along its normal", "values": {"work_of_separation_J_per_m2": 3.41, "shortest_distance_across_A": 2.22, "contact_potential_eV": 1.22}, "standard_errors": {}, "definitions": {"work_of_separation_J_per_m2": "The energy to part the interface into two relaxed slabs, with the film still strained.", "shortest_distance_across_A": "The shortest distance between an atom of the substrate and one of the film.", "contact_potential_eV": "The film's work function less the substrate's, on the bare faces that join."}, "search": ["the learned potential PET-MAD, with D3's dispersion, relaxed 32 placings of 2 pairs of endings, and has a work of separation of 3.76 J/m² for this one", "YB₂ ends, before relaxing and in one cell of its face, in B, Y at 0.4 Å, B at 0.8 Å, B at 2.3 Å", "Ti₂AlC ends, before relaxing and in one cell of its face, in Ti, C at 1.1 Å, Ti at 2.3 Å"], "other_endings": ["in the same DFT with Ti₂AlC ending in Al, Ti at 2.3 Å, which ranks 0.49 J/m² behind: contact potential +1.07 eV and work of separation 2.91 J/m², with a bare work function of 4.39 eV for Ti₂AlC and Al–B nearest across (its joined cell's furthest atom, of Al, moved 2.00 Å; less sure, for a rearranged joined cell)"], "bonding": "shortest distance across 2.22 Å (Ti–B, the film's atom first); contacts within 1.17 times their covalent radii and 0.7 Å of both atoms' shortest: Ti–B 25.3 per nm² at 2.22–2.76 Å, Ti–Y 5.1 per nm² at 2.98–3.25 Å", "structure": {"cell_A": [[-8.239, -4.801, 0.0], [8.239, -4.801, 0.0], [0.0, 0.0, 38.4]], "symbols": "B Y B B Y B B Y B B Y B B Y B B Y B B Y B B Y B B Y B B Y B B Y B B Y B B Y B B Y B B Y B B Y B B Y B B Y B B Y B B Y B B Y B B Y B B Y B B Y B B Y B B Y B B Y B B Y B B Y B B Y B Al Ti C Ti Al Ti C Ti Al Ti C Ti Al Ti C Ti Al Ti C Ti Al Ti C Ti Al Ti C Ti Al Ti C Ti Al Ti C Ti Al Ti C Ti Al Ti C Ti Al Ti C Ti Al Ti C Ti Al Ti C Ti Al Ti C Ti Al Ti C Ti Al Ti C Ti Al Ti C Ti", "substrate_atoms": 90, "positions_from_the_learned_potential_A": [[3.3, -6.43, 6.57], [-3.3, -3.76, 6.53], [4.94, -5.88, 7.04], [-4.94, -4.65, 8.58], [3.3, -6.81, 9.02], [-3.3, -4.11, 9.31], [-3.29, -2.98, 10.89], [4.94, -5.09, 11.26], [3.3, -7.21, 11.64], [3.3, -6.08, 13.17], [-3.3, -3.39, 13.55], [4.94, -5.54, 13.94], [-4.94, -4.37, 15.42], [3.31, -6.45, 16.0], [-3.29, -3.9, 16.04], [-3.22, -1.92, 18.43], [-4.91, -4.14, 18.11], [3.41, -6.29, 18.91], [-1.65, -1.63, 6.57], [0.0, -3.76, 6.53], [0.0, -1.08, 7.04], [-1.65, -4.65, 8.58], [-1.65, -2.01, 9.02], [-0.0, -4.11, 9.31], [0.0, -2.98, 10.89], [0.0, -0.29, 11.26], [-1.65, -2.41, 11.64], [-1.65, -1.28, 13.17], [0.0, -3.39, 13.55], [-0.0, -0.73, 13.93], [-1.65, -4.37, 15.42], [-1.65, -1.63, 15.97], [-0.0, -3.86, 16.02], [0.0, -1.9, 18.58], [-1.63, -4.12, 18.1], [-1.6, -1.47, 18.77], [1.65, -1.63, 6.57], [3.3, -3.76, 6.53], [-4.94, -5.88, 7.04], [1.65, -4.65, 8.58], [1.65, -2.01, 9.02], [3.29, -4.11, 9.31], [3.3, -2.98, 10.89], [-4.94, -5.09, 11.26], [1.65, -2.41, 11.64], [1.65, -1.28, 13.17], [3.3, -3.39, 13.55], [-4.94, -5.54, 13.94], [1.65, -4.38, 15.43], [1.65, -1.63, 15.97], [3.29, -3.9, 16.04], [3.22, -1.91, 18.39], [1.61, -4.13, 18.11], [1.61, -1.46, 18.74], [0.0, -6.43, 6.57], [1.65, -8.56, 6.53], [1.65, -5.88, 7.04], [0.0, -9.45, 8.58], [-0.0, -6.81, 9.02], [-6.59, -4.11, 9.31], [1.65, -7.78, 10.89], [1.65, -5.09, 11.26], [0.0, -7.21, 11.64], [-0.0, -6.08, 13.17], [1.65, -8.19, 13.55], [1.66, -5.53, 13.92], [-0.0, -9.18, 15.42], [-0.0, -6.43, 15.91], [-6.58, -3.87, 16.05], [1.67, -6.66, 19.04], [0.01, -8.8, 18.07], [-0.01, -6.16, 18.58], [-3.29, -6.43, 6.57], [-1.65, -8.56, 6.53], [-1.65, -5.88, 7.04], [4.94, -4.65, 8.58], [-3.3, -6.81, 9.02], [6.59, -4.11, 9.31], [-1.65, -7.78, 10.89], [-1.65, -5.09, 11.26], [-3.3, -7.21, 11.64], [-3.3, -6.08, 13.17], [-1.65, -8.19, 13.55], [-1.66, -5.53, 13.92], [4.94, -4.37, 15.43], [-3.31, -6.45, 16.0], [6.58, -3.87, 16.05], [-1.67, -6.69, 18.97], [4.92, -4.15, 18.13], [-3.43, -6.33, 18.98], [-3.69, -6.51, 31.87], [-2.79, -4.92, 29.69], [-1.87, -6.52, 28.56], [-3.7, -6.52, 27.44], [-2.79, -4.92, 25.23], [-3.72, -6.52, 23.06], [-1.85, -6.5, 22.0], [-2.8, -5.01, 20.85], [1.8, -3.31, 31.87], [2.7, -1.72, 29.69], [3.62, -3.32, 28.56], [1.79, -3.32, 27.44], [2.7, -1.72, 25.23], [1.81, -3.32, 23.0], [3.66, -3.33, 21.88], [2.84, -1.74, 20.73], [-0.94, -4.91, 31.87], [-0.04, -3.32, 29.69], [0.87, -4.92, 28.56], [-0.96, -4.92, 27.44], [-0.04, -3.32, 25.23], [-0.94, -4.88, 23.02], [0.87, -4.88, 21.88], [-0.04, -3.23, 20.78], [-6.44, -4.91, 31.87], [-5.53, -3.32, 29.69], [-4.62, -4.92, 28.56], [-6.45, -4.92, 27.44], [-5.54, -3.32, 25.23], [-6.44, -4.93, 23.0], [-4.63, -4.91, 21.88], [2.62, -8.0, 20.85], [-0.94, -1.71, 31.87], [-0.04, -0.12, 29.69], [0.87, -1.72, 28.56], [-0.96, -1.72, 27.44], [-0.04, -0.12, 25.23], [-0.99, -1.73, 23.01], [0.9, -1.73, 21.9], [-0.07, -0.26, 20.8], [-3.69, -3.31, 31.87], [-2.79, -1.72, 29.69], [-1.87, -3.32, 28.56], [-3.7, -3.32, 27.44], [-2.79, -1.72, 25.23], [-3.7, -3.33, 23.02], [-1.89, -3.31, 21.85], [-2.87, -1.73, 20.75], [-0.94, -8.11, 31.87], [-0.04, -6.52, 29.69], [0.87, -8.12, 28.56], [-0.96, -8.12, 27.44], [-0.04, -6.52, 25.23], [-0.94, -8.15, 23.03], [0.84, -8.16, 21.89], [-0.01, -6.5, 20.78], [4.55, -4.91, 31.87], [5.45, -3.32, 29.69], [6.37, -4.92, 28.56], [4.53, -4.92, 27.44], [5.45, -3.32, 25.23], [4.55, -4.9, 23.02], [6.35, -4.93, 21.88], [-2.7, -8.0, 20.85], [1.8, -6.51, 31.87], [2.7, -4.92, 29.69], [3.62, -6.52, 28.56], [1.79, -6.52, 27.44], [2.7, -4.92, 25.23], [1.75, -6.51, 23.06], [3.61, -6.52, 21.99], [2.73, -5.01, 20.85]], "relaxed_positions_A": [[3.3, -6.43, 6.57], [-3.3, -3.76, 6.53], [4.94, -5.88, 7.04], [-4.94, -4.65, 8.58], [3.3, -6.81, 9.02], [-3.3, -4.11, 9.31], [-3.29, -2.98, 10.89], [4.94, -5.09, 11.26], [3.3, -7.21, 11.64], [3.3, -6.08, 13.17], [-3.3, -3.39, 13.55], [4.94, -5.54, 13.94], [-4.94, -4.42, 15.4], [3.3, -6.49, 16.01], [-3.29, -3.94, 16.04], [-3.23, -1.94, 18.48], [-4.9, -4.16, 18.1], [3.42, -6.31, 19.01], [-1.65, -1.63, 6.57], [0.0, -3.76, 6.53], [0.0, -1.08, 7.04], [-1.65, -4.65, 8.58], [-1.65, -2.01, 9.02], [-0.0, -4.11, 9.31], [0.0, -2.98, 10.89], [0.0, -0.29, 11.26], [-1.65, -2.41, 11.64], [-1.65, -1.28, 13.17], [0.0, -3.39, 13.55], [-0.0, -0.73, 13.93], [-1.65, -4.43, 15.39], [-1.64, -1.67, 16.02], [-0.0, -3.91, 16.03], [0.01, -1.91, 18.63], [-1.63, -4.16, 18.09], [-1.6, -1.53, 18.85], [1.65, -1.63, 6.57], [3.3, -3.76, 6.53], [-4.94, -5.88, 7.04], [1.65, -4.65, 8.58], [1.65, -2.01, 9.02], [3.29, -4.11, 9.31], [3.3, -2.98, 10.89], [-4.94, -5.09, 11.26], [1.65, -2.41, 11.64], [1.65, -1.28, 13.17], [3.3, -3.39, 13.55], [-4.94, -5.54, 13.94], [1.65, -4.43, 15.39], [1.65, -1.66, 15.99], [3.28, -3.94, 16.04], [3.23, -1.91, 18.41], [1.6, -4.16, 18.09], [1.62, -1.5, 18.77], [0.0, -6.43, 6.57], [1.65, -8.56, 6.53], [1.65, -5.88, 7.04], [0.0, -9.45, 8.58], [-0.0, -6.81, 9.02], [-6.59, -4.11, 9.31], [1.65, -7.78, 10.89], [1.65, -5.09, 11.26], [0.0, -7.21, 11.64], [0.0, -6.08, 13.17], [1.65, -8.19, 13.55], [1.66, -5.54, 13.92], [-0.0, -9.23, 15.4], [-0.01, -6.45, 15.93], [-6.58, -3.89, 16.05], [1.67, -6.66, 19.11], [0.02, -8.78, 18.06], [-0.01, -6.12, 18.66], [-3.29, -6.43, 6.57], [-1.65, -8.56, 6.53], [-1.65, -5.88, 7.04], [4.94, -4.65, 8.58], [-3.3, -6.81, 9.02], [6.59, -4.11, 9.31], [-1.65, -7.78, 10.89], [-1.65, -5.09, 11.26], [-3.3, -7.21, 11.64], [-3.3, -6.08, 13.17], [-1.65, -8.19, 13.55], [-1.66, -5.54, 13.92], [4.95, -4.43, 15.4], [-3.31, -6.49, 16.02], [6.59, -3.91, 16.06], [-1.68, -6.7, 19.04], [4.9, -4.18, 18.09], [-3.43, -6.36, 19.03], [-3.7, -6.56, 31.92], [-2.8, -4.96, 29.74], [-1.88, -6.56, 28.61], [-3.71, -6.56, 27.49], [-2.8, -4.96, 25.29], [-3.73, -6.56, 23.08], [-1.86, -6.56, 22.03], [-2.8, -5.07, 20.86], [1.79, -3.36, 31.92], [2.69, -1.76, 29.74], [3.61, -3.36, 28.61], [1.78, -3.36, 27.49], [2.69, -1.76, 25.29], [1.8, -3.35, 23.03], [3.65, -3.38, 21.93], [2.83, -1.79, 20.74], [-0.95, -4.96, 31.92], [-0.05, -3.36, 29.74], [0.86, -4.96, 28.61], [-0.97, -4.96, 27.49], [-0.05, -3.36, 25.29], [-0.95, -4.94, 23.05], [0.86, -4.94, 21.95], [-0.03, -3.3, 20.8], [-6.45, -4.96, 31.92], [-5.54, -3.36, 29.74], [-4.63, -4.96, 28.61], [-6.46, -4.96, 27.49], [-5.55, -3.36, 25.29], [-6.45, -4.99, 23.02], [-4.63, -4.94, 21.88], [2.61, -8.02, 20.86], [-0.95, -1.76, 31.92], [-0.05, -0.16, 29.74], [0.86, -1.76, 28.61], [-0.97, -1.76, 27.49], [-0.05, -0.16, 25.29], [-0.99, -1.78, 23.04], [0.88, -1.78, 21.92], [-0.08, -0.31, 20.81], [-3.7, -3.36, 31.92], [-2.8, -1.76, 29.74], [-1.88, -3.36, 28.61], [-3.71, -3.36, 27.49], [-2.8, -1.76, 25.29], [-3.71, -3.37, 23.04], [-1.89, -3.37, 21.86], [-2.89, -1.75, 20.78], [-0.95, -8.16, 31.92], [-0.05, -6.56, 29.74], [0.86, -8.16, 28.61], [-0.97, -8.16, 27.49], [-0.05, -6.57, 25.29], [-0.94, -8.19, 23.06], [0.85, -8.21, 21.93], [-0.02, -6.55, 20.83], [4.54, -4.96, 31.92], [5.44, -3.36, 29.74], [6.36, -4.96, 28.61], [4.53, -4.96, 27.49], [5.44, -3.36, 25.29], [4.56, -4.95, 23.06], [6.35, -4.96, 21.93], [-2.73, -8.04, 20.87], [1.79, -6.56, 31.92], [2.69, -4.96, 29.74], [3.61, -6.56, 28.61], [1.78, -6.56, 27.49], [2.69, -4.96, 25.29], [1.75, -6.56, 23.1], [3.59, -6.55, 22.03], [2.71, -5.04, 20.88]], "largest_force_eV_per_A": 0.054}, "notes_on_the_results": {"warnings": ["The joined cell has rearranged, moving an atom of B in YB₂ by 1.6 Å, and another search could end elsewhere."]}, "run_times": ["structure search with the learned potential PET-MAD and D3 (162 atoms): 281 s on 16 vCPUs (AMD EPYC).", "r²SCAN+rVV10 relaxation of a slab in our DFT code, 5 runs (72 to 162 atoms): 41 to 224 s each on 16 vCPUs (AMD EPYC).", "r²SCAN+rVV10 single point of a slab in our DFT code, 5 runs (72 to 162 atoms): 54 to 259 s each on 16 vCPUs (AMD EPYC)."]}